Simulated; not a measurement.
{"formula": "Pb3O4", "space_group": "P4_2/mbc", "property": "relaxed structure and ground state", "method": {"name": "PBE+D3", "program": "dft", "in_general": "The crystal is relaxed with density functional theory in a plane-wave PAW code, using PBE+D3, with spin. That is PBE, a GGA functional, with the D3(BJ) correction for dispersion forces. DFT starts from a learned potential's guess (PET-MAD or PET-OMat) where that lies near the starting structure, and from the starting structure too where the guess goes far. A few collinear magnetic orders are tried wherever a moment survives, and the relaxation keeps the starting symmetry unless such an order lowers it. All this is at 0 K, for perfectly ordered crystals, without zero-point energy, spin–orbit coupling or a Hubbard U.", "caveats": ["Spin–orbit coupling, which is left out, may narrow or close this gap. In our tests on 186 insulators with lead, pooled over methods from PBE and r²SCAN to hybrids and G₀W₀, it took 0.3 eV off the gap in the median, and up to 1.4."]}, "values": {"volume_Å3_per_atom": 18.93, "density_g_per_cm3": 8.59, "formation_energy_eV_per_atom": -1.049, "band_gap_eV": 1.16, "least_direct_gap_eV": 1.23, "magnetic_order": "none"}, "structure": {"cell": {"a": 8.883, "c": 6.719}, "sites": [["Pb", "4d", 0, 0.5, 0.25], ["Pb", "8h", 0.1426, 0.1626, 0], ["O", "8g", 0.3275, 0.8275, 0.25], ["O", "8h", 0.0937, 0.6372, 0]], "relaxed_in": "PBE+D3", "starting_structure": "a measured one from the Crystallography Open Database", "before_relaxation": {"space_group": "P4_2/mbc", "cell": {"a": 8.811, "c": 6.563}, "sites": [["Pb", "4d", 0, 0.5, 0.25], ["Pb", "8h", 0.14, 0.163, 0], ["O", "8g", 0.329, 0.829, 0.25], ["O", "8h", 0.096, 0.637, 0]]}}, "measured": ["Measured at 293 K: a = 8.811 Å and c = 6.563 Å (Gavarri and Weigel, Journal of Solid State Chemistry, 1975; COD 9012124). The relaxed volume is 4.1% larger. In the measured cell, the relaxed fractional coordinates put every atom within 0.03 Å of its measured place."], "notes_on_the_results": {"notes": ["Relaxed Pb₃O₄: space group P4_2/mbc, 28 atoms in the primitive cell, 18.93 Å³ per atom, 8.59 g/cm³", "Neighbours: Pb1 has 6 O (2 at 2.17 and 4 at 2.24 Å) [PbO₆ octahedron, angles 83 to 99°]. Pb2 has 4 O (2 at 2.24, 1 at 2.35 and 1 at 2.75 Å) [PbO₄, all to one side, with angles of 71, 87, 97 and 145°]. O1 has 3 Pb (1 at 2.17 and 2 at 2.24 Å). O2 has 4 Pb (2 at 2.24, 1 at 2.35 and 1 at 2.75 Å). The shortest Pb–Pb distance is 3.36 Å.", "Formation energy: −1.049 eV per atom, from fcc Pb (space group Fm-3m) and O₂ molecules.", "Magnetism: no moments survive from a start with parallel spins.", "Band gap (PBE+D3): 1.16 eV, indirect, from M to Γ. The least direct gap is 1.23 eV, at Γ. Spin–orbit coupling, which is left out, may narrow or close this gap. In our tests on 186 insulators with lead, pooled over methods from PBE and r²SCAN to hybrids and G₀W₀, it took 0.3 eV off the gap in the median, and up to 1.4."]}, "run_times": {"this_calculation": ["PBE+D3 single point, 2 runs (28 atoms): 20 s (16 k-points, spin-polarised) and 24 s (72 k-points) on 4 vCPUs (AMD EPYC).", "PBE+D3 relaxation (28 atoms, 16 k-points, 6 steps): 21 s on 4 vCPUs (AMD EPYC).", "PBE+D3 single point with band energies (28 atoms, 16 k-points, bands at 28 k-points): 6 s on 16 vCPUs (AMD EPYC).", "PBE+D3 single point with band energies (28 atoms, 16 k-points, bands at 6 k-points): 21 s on 4 vCPUs (Intel Xeon).", "s-dftd3, D3 dispersion energies at several volumes (28 atoms): 1 s on 4 vCPUs (AMD EPYC).", "Together these used 7.4 vCPU-minutes."]}}